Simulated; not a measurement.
{"formula": "TiSe2", "space_group": "P-3m1", "property": "the optical frequencies, with the atoms that move in each", "method": {"name": "lattice dynamics at Γ, starting from the crystal as relaxed in RPBE", "program": "our DFT code", "run_in": "RPBE", "as_run": ["Our DFT code calculated the vibrations at Γ by perturbation theory in RPBE, for the relaxed crystal."], "in_general": "The harmonic frequencies at the zone centre of the primitive cell are calculated in the ground state's own method and magnetic order, for a metal or an insulator. They leave out the longitudinal shift, anharmonicity and the rest of the zone, so they can't show that a crystal is stable. Against 15 or more crystals' measurements, r²SCAN's and HSE06's highest frequency was typically 2 or 3% off, more if soft. Our DFT code gives the force constants, or VASP the forces on displaced atoms, from which our own scripts take them. The scripts impose the crystal's symmetry and the acoustic sum rule, and find the modes."}, "notes": ["Our DFT code calculated the vibrations at Γ by perturbation theory in RPBE, for the relaxed crystal."], "caution": "Some of these results are doubtful; see the notes after them.", "structure": {"cell": {"a": 3.587, "c": 8.261}, "sites": [["Ti", "1a", 0, 0, 0], ["Se", "2d", "1/3", "2/3", 0.1874]], "relaxed_in": "RPBE", "starting_structure": "a measured one from the Crystallography Open Database"}, "values": {"lowest_optical_vibration_at_Γ_in_cm⁻¹": 93, "highest_vibration_at_Γ_without_the_longitudinal_shift_in_cm⁻¹": 285}, "notes_on_the_results": {"notes": ["Optical vibrations at Γ in cm⁻¹, each with the element that has the largest share of its kinetic energy: 93 (×2, 77% Ti), 129 (×2, 100% Se), 184 (100% Se), 285 (77% Ti).", "Each element's frequency in cm⁻¹, if one of its atoms moved in every primitive cell, all in step, with the other atoms held, as a root mean square over sites and directions: Ti 159 and Se 122. That leaves out the forces between an atom and its own copies, the nearest 3.6 Å away, so an atom that moved alone could be far faster. The root mean square of all the frequencies at Γ, with the three acoustic ones as zero, is 136 cm⁻¹."], "on_the_method": {"caveats": ["Its layers, chains or molecules are all but unbound in this functional, so its volume probably depends on where the relaxation stopped."]}}, "run_times": {"this_calculation": ["Our DFT code, RPBE DFPT Γ-point phonons with their ground state (3 atoms, 2,592 k-points): 47 s on 16 vCPUs (Intel Xeon)."]}}